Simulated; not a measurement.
{"formula": "La2O2(O2)", "space_group": "C2/m", "property": "effective masses", "method": {"name": "r²SCAN without spin–orbit coupling or phonons, as the bare bands' conductivity masses, averaged over each edge's carriers at 300 K", "program": "The DFT code and BoltzTraP2 26.3.1"}, "notes": ["A carrier's mass is the harmonic mean over directions.", "The distance to the next band is the least at one k-point, among the states within 0.1 eV of the edge.", "Coordinates of k are in the reciprocal axes of the conventional cell.", "The remaining notes are on the crystal's structure and ground state.", "The gap in r²SCAN is typically 20 to 30% too narrow, by our tests."], "caution": "Some of these results are doubtful; see the notes after them.", "structure": {"cell": {"a": 6.811, "b": 4.126, "c": 6.683, "beta": 97.82}, "sites": [["La", "4i", 0.2008, 0, 0.2312], ["O", "4i", 0.1532, 0, 0.8614], ["O", "4i", 0.4271, 0, 0.5729]], "relaxed_in": "r²SCAN", "starting_structure": "a calculated one from the Open Quantum Materials Database"}, "values": {"electron_mass_mₑ": 1.5, "electron_masses_by_direction_mₑ": {"at 40° from a": 0.98, "along b": 1.1, "at 40° from the normal to the ab plane": 8.9}, "electron_density_of_states_mass_mₑ": 2.9, "effective_density_of_conduction_states_at_300_K_per_cm3": 1.3e+20, "conduction_bottom_at": "near k = (0.15, 0, −0.35)", "distance_to_the_next_conduction_band_eV": 0.53, "hole_mass_mₑ": 3.4, "hole_masses_by_direction_mₑ": {"at 36° from a": 2.5, "along b": 2.6, "at 36° from the normal to the ab plane": 9.7}, "hole_density_of_states_mass_mₑ": 5.8, "effective_density_of_valence_states_at_300_K_per_cm3": 3.5e+20, "valence_top_at": "near k = (0.67, 0, 0.33)", "distance_to_the_next_valence_band_eV": 0.06}, "ground_state": {"method": "r²SCAN", "program": "dft", "energy_above_hull_meV_per_atom": 0, "magnetic_order": "none"}, "notes_on_the_results": {"notes": ["HSE06 puts the conduction bottom near k = (1, 0.33, −0.5), so the electrons' masses may differ from these."], "on_the_method": {"known_error": "We have no test on bands as narrow as its holes', whose masses depend strongly on the functional, and whose real carriers often hop as small polarons, while in our tests the electrons' masses of 12 semiconductors were 8% off HSE06's."}}, "run_times": {"this_property": ["r²SCAN single point with band energies, 6 runs (6 atoms, 108 k-points): from 2 s (bands at 2 k-points) to 19 s (bands at 295 k-points) on 4 vCPUs, summing to 55 s.", "BoltzTraP2, band interpolation and Boltzmann transport (6 atoms, 4 bands, 667 irreducible k-points): 11 s on 4 vCPUs (AMD EPYC).", "Together these used 4.4 vCPU-minutes."]}}